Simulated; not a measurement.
{"formula": "GaAlAs2", "space_group": "R3m", "property": "point defect", "of": {"defect": "As on Al's site"}, "method": {"name": "r²SCAN supercell at one k-point, searched from several starting structures in PBEsol, corrected for its size, and set against HSE06's band edges", "program": "VASP 6.6.1, with our DFT code for the band edges and the permittivity, and pydefect 0.10.1 for the correction", "known_error": "This sort of defect wasn't checked systematically, but donors' levels deeper than 0.1 eV were 0.4 eV from measured ones on average, and anion vacancies' 0.6 eV; formation energies were 0.5 eV off for Schottky and Frenkel pairs, nearly all in halides, and a like calculation of neutral oxygen vacancies was 0.8 eV off."}, "notes": ["Charges from +2 to −4 were calculated, in a supercell of 48 atoms whose images lie 10.6 Å apart. There, at one mean-value k-point, away from Γ, VASP relaxed 27 defect structures with PBEsol, and then, with r²SCAN, the best at each charge that the defect held. A relaxation stops, often at its first step in the second functional, once it is predicted to gain under 4 meV more in the first or 8 meV in the second, and that gain is counted. One that runs out of steps may have up to 50 meV left. The size correction (after Kumagai and Oba) uses a static permittivity of 11.7 to 11.8 by axis.", "Only the nearest neighbours are listed, so longer bonds may be left out.", "The remaining notes are on the crystal's structure and ground state.", "The gap in r²SCAN is typically 20 to 30% too narrow, by our tests."], "caution": "Some of these results are doubtful; see the notes after them.", "structure": {"cell": {"a": 4.012, "c": 19.652}, "sites": [["Ga", "3a", 0, 0, 0], ["Al", "3a", 0, 0, 0.4995], ["As", "3a", 0, 0, 0.125], ["As", "3a", 0, 0, 0.6247]], "relaxed_in": "r²SCAN", "starting_structure": "a calculated one from the Materials Project"}, "values": {"host_band_gap_eV": 1.72, "stable_charges": [2, 1, 0], "transition_levels": [{"charges": "+2/+1", "above_valence_band_eV": 0.54, "below_conduction_band_eV": 1.18}, {"charges": "+1/0", "above_valence_band_eV": 0.97, "below_conduction_band_eV": 0.74}], "formation_energy_with_fermi_level_at_valence_band_top_eV": {"+2": 0.22, "+1": 0.76, "0": 1.73, "-1": 3.63, "-2": 5.69}, "formation_energy_with_fermi_level_in_mid_gap_eV": 1.61, "growth_for_these_energies": {"favours_the_defect": "most", "chemical_potentials_from_elements_at_0_K_eV": {"As": 0.0, "Al": -1.25}, "in_equilibrium_with": ["elemental As", "solid GaAs from the Materials Project"]}, "opposite_growth": {"chemical_potentials_from_elements_at_0_K_eV": {"As": -0.91, "Al": -0.34}, "in_equilibrium_with": ["elemental Ga", "solid AlAs from the Materials Project"], "adds_to_formation_energy_eV": 1.81}, "unpaired_electrons": {"+2": 0, "+1": 1, "0": 0}, "capture_of_a_carrier": {"charge_before": 0, "captures": "hole", "zero_phonon_line_eV": 0.97, "relaxation_energy_eV": 0.13, "mean_phonon_energy_meV": 28, "huang_rhys_factor": 4.8, "classical_barrier_to_nonradiative_capture_eV": 1.3, "emission_peak_if_radiative_eV": 0.84, "emission_width_at_300_K_eV": 0.21}}, "ground_state": {"method": "r²SCAN", "program": "our DFT code", "energy_above_hull_meV_per_atom": 3, "magnetic_order": "none"}, "notes_on_the_results": {"notes": ["Aligned by the mean electrostatic potential, HSE06's valence-band top lies 0.20 eV below r²SCAN's, and its conduction-band bottom 0.19 eV above r²SCAN's, whose gap is 1.32 eV with the supercell's settings. Unless it is said below, a deep level stays put while those edges move, so its depth changes by that edge's shift.", "No negative state was found to be stable in the gap (though the crossing (0/−1) lies only 0.19 eV inside the conduction band).", "At a charge of +2, it has 4 As at 2.49 Å, where Al had 4 As at 2.45 Å. At a charge of +1, with one unpaired electron and 82% of the atoms' spin on five As, it has 4 As at 2.54 to 2.57 Å, where Al had 4 As at 2.45 Å. At a charge of 0, it has 4 As at 2.57 to 2.65 Å, where Al had 4 As at 2.45 Å.", "At a charge of −2 it or the atoms near it can rearrange, but the best such structure that was found misses being stable by 0.53 eV where it comes nearest: it has 3 As at 2.58 to 2.61 Å and 1 Al at 3.07 Å, where Al had 4 As at 2.45 Å (of which 1 As is now 3.16 Å away), and lies 0.9 Å off the site.", "These energies put the crystal 3 meV per atom above its competing phases of other formulas, which is within the functional's error, so it is taken as level with them, which narrows the chemical potentials' range or fixes them.", "At a charge of 0 the defect can capture a hole from the valence-band top, which frees 0.97 eV. The atoms then move, by 1.9 amu^½ Å in mass-weighted distance, and give 0.13 eV to phonons, so the emission peaks at 0.84 eV. Of that relaxation, 0.03 eV is the correction for the cell's size, mostly for the ions' polarisation beyond it. The motion and its forces are only those within the cell. By the forces that set off that motion, the phonons' mean energy is 28 meV, and so the Huang–Rhys factor is 4.8. That makes the band 0.15 eV wide at half its height in the cold, and 0.21 eV at 300 K. The two states' parabolas cross 1.3 eV up, which is the classical barrier to capture without light. Any error in HSE06's gap passes into these energies. Stiff modes rule the phonons' mean energy, so the Huang–Rhys factor is a lower bound. In our tests in GaN, this method's emission peaks were 0.15 to 0.9 eV too low.", "With the Fermi level at the valence-band top, the formation energy is 8.09 eV at a charge of −3 and 10.37 eV at −4. By these runs those charges are never stable, and in a larger cell the defect may not keep them."]}, "run_times": {"this_property": ["Our DFT code, r²SCAN single point (4 atoms, 108 k-points): 4 s on 4 vCPUs (AMD EPYC).", "Our DFT code, HSE06 single point with band energies (4 atoms, 196 k-points, bands at 1 k-point): 27 s on 16 vCPUs (AMD EPYC).", "Our DFT code, r²SCAN single point with band energies (4 atoms, 196 k-points, bands at 4 k-points): 8 s on 4 vCPUs (AMD EPYC).", "Our DFT code, r²SCAN DFPT Γ-point phonons, permittivity and Born charges with their ground state (4 atoms, 256 k-points, 864-point k-mesh for the density and further k-points of its own for the field's response): 47 s on 4 vCPUs (AMD EPYC 9R45).", "pydefect, finite-size charge corrections, 30 runs: 1 to 3 s each on 4 vCPUs, summing to 61 s.", "Its runs, timed or not, include those on the perfect crystal, and any on an element, but not those behind its hull of competing phases."]}}